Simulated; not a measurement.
{"formula": "ErAcO3", "space_group": "Pnma", "property": "refractive index and optical absorption", "method": {"name": "r²SCAN by independent particles, moved to HSE06's gap, without excitons, local fields, phonons or spin–orbit coupling", "program": "our DFT code", "known_error": "We have no test with 4f electrons held in the core, and in our tests on 54 other crystals with direct gaps over 1.2 eV, it missed the refractive index measured below the gap by 3% on average."}, "notes": ["The 4f electrons of Er are held in the core, so every transition from or to them is missing, and the real crystal can absorb light below these onsets.", "The remaining notes are on the crystal's structure and ground state.", "Er is calculated as trivalent, with its 4f electrons held in the core, so their moment and levels are left out. Its PAW file is pslibrary's, regenerated with an added f projector that was set by agreement with VASP.", "The gap in r²SCAN is usually too narrow, but the 4f levels that are left out, above all Pr's and Tb's, can really lie inside a wide gap, and make the real one narrower still.", "The ground state's values with spin–orbit coupling are our DFT code's without it, plus the changes that VASP finds in r²SCAN, since our DFT code can't add it with our PAW files that hold 4f electrons in the core."], "structure": {"cell": {"a": 6.121, "b": 8.536, "c": 5.976}, "sites": [["Er", "4a", 0, 0, 0], ["Ac", "4c", 0.0456, 0.25, 0.4875], ["O", "4c", 0.4579, 0.25, 0.6077], ["O", "8d", 0.2015, 0.5578, 0.7007]], "relaxed_in": "r²SCAN", "starting_structure": "a calculated one from the Open Quantum Materials Database"}, "values": {"refractive_index_at_long_wavelengths": 1.99, "electronic_permittivity": 3.95, "refractive_index_at_589_nm": 2.02, "refractive_index_at_589_nm_by_polarisation": {"along a": 2.02, "along b": 2.0, "along c": 2.03}, "birefringence_at_long_wavelengths": 0.029, "birefringence_at_589_nm": 0.031, "abbe_number": 44, "onset_of_direct_absorption_at_1_per_μm_eV": 6.03, "onset_above_band_gap_eV": 0.15, "onset_of_direct_absorption_at_10_per_μm_eV": 6.66, "direct_absorption_at_589_nm_per_μm": 0, "efficiency_of_an_ideal_solar_cell_0.5_μm_thick_by_direct_absorption_percent": 0.0}, "ground_state": {"method": "r²SCAN", "program": "our DFT code", "energy_above_hull_meV_per_atom": 0, "magnetic_order_without_4f_moments": "none"}, "notes_on_the_results": {"notes": ["Every transition is moved up by 0.82 eV, which makes the least direct gap 5.95 eV, as in HSE06. The band gap in HSE06 is 5.87 eV, and without phonons nothing is absorbed between the two.", "The transition across r²SCAN's least direct gap, at Γ, is allowed: its Kane energy 2|p|²/m is 4.41 eV, as a mean over polarisations (6.6 along a, 6.6 along b and 0.00 along c). That is summed over the 2 transitions within about 0.03 eV of the lowest.", "Some polarisation reaches 1 per μm at 5.98 eV, and at 6.11 eV all of them do, a spread of 0.12 eV. By axis, it is first reached at 5.98 eV along a, 6.01 eV along b and 6.11 eV along c.", "Up to 13 eV, the mean ε₂, smoothed by 0.1 eV, has a peak of 6.9 at 8.5 eV.", "The onsets share the error of HSE06's gap. In our tests on crystals other than halides to which it gave 4 to 6 eV, HSE06 missed 14 measured band gaps by 0.4 eV on average, nearly always too narrow, and 28 edges of absorption by as much, either way."]}, "run_times": {"this_property": ["Our DFT code, HSE06 single point with band energies (20 atoms, 24 k-points, bands at 6 k-points): 9.2 min on 32 vCPUs (Intel Xeon).", "Our DFT code, r²SCAN single point with independent-particle optics, 2 runs (20 atoms, 72 k-points): 64 s (1 k-point for the optics, 108 empty bands) and 16 min (133 empty bands, k·p interpolation between the k-points) on 4 vCPUs (Intel Xeon).", "Together these used 6.1 vCPU-hours."]}}